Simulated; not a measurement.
{"formula": "BaCoF5", "space_group": "P2_12_12_1", "property": "orbital make-up of the electronic states", "method": {"name": "r²SCAN+U (U = 2.3 eV on Co), with Löwdin's projections of the states", "program": "our DFT code", "known_error": "In our tests on eleven compounds of Cr to Ni, VASP's U, which acts on other orbitals than our DFT code's, gave the d states 1 to 9 points more of the valence edge, in one made the lowest empty state another band's, and moved the d states' centre up by up to 0.4 eV and the anion's p down by up to 0.6 in the five where those were compared, while another choice of orbitals often changes a share by 10 to 60% of itself."}, "notes": ["Our DFT code projects the states on free atoms' orbitals, made orthogonal by Löwdin's method, and our own script averages over energy, so counts and shares are approximate.", "A shell's centre is the mean energy of the middle 80% of its filled states, over all its element's atoms, and its marks are the means around their 10% and 90% points. Its count includes its share of the bonds, so a formally empty shell has one too.", "What a shell has below the lowest energy that is counted, as in the 2s bands of N, O and F, is left out, so its count can be short.", "Energies are from the valence-band top, and states are counted down to −12 eV, or −17 for Ba 5p. A shell may have gaps between its marks, so its centre is a mean and needn't be a level. Weight in a distant band can pull a mark far out, and the centre too.", "The U lowers the filled states of the shell that it acts on and raises the empty ones, so these figures depend on its size.", "The shares of the highest filled and the lowest empty state are means over any states that are degenerate with them. Those within 0.3 eV can differ, since a flatter band nearby can outweigh that state.", "The rest of the states lies in shells that aren't named, such as most elements' outer s, or in no orbital, as between the atoms. Most metals' empty p shells aren't projected on, so their neighbours' counts and shares take in part of that weight.", "The empty d shell of Ba is projected on for the shares, and not for the counts.", "The d shell of Ba is wide enough to take in part of the neighbours' states, so its weight in the filled states can be too high.", "These states are calculated without spin–orbit coupling, which would split Ba 5p.", "The remaining notes are on the crystal's structure and ground state.", "In our tests on five chlorides and bromides, the gap in r²SCAN with a U was up to 1.5 eV too narrow. We have tested no fluoride, whose gap may be several eV too narrow.", "r²SCAN+U can choose the wrong magnetic order, or give one to a crystal that really has none."], "caution": "The crystal's structure or ground state is in some doubt; see the notes after the results.", "values": {"filled_shells": {"Ba 5p": {"electrons_per_atom": 6.0, "centre_eV": -8.95, "lower_mark_eV": -9.1, "upper_mark_eV": -7.9}, "Co 3d": {"electrons_per_atom": 6.6, "centre_eV": -4.23, "lower_mark_eV": -6.3, "upper_mark_eV": -0.4}, "F 2p": {"electrons_per_atom": 5.7, "centre_eV": -2.02, "lower_mark_eV": -4.1, "upper_mark_eV": -0.7}}, "shares_within_0.3_eV_of_the_valence_band_top_percent": {"F 2p": 63, "Co 3d": 35, "Ba 5d": 1, "the rest": 1}, "shares_within_0.3_eV_of_the_conduction_band_bottom_percent": {"Co 3d": 88, "F 2p": 11}, "shares_of_the_highest_filled_state_percent": {"F 2p": 62, "Co 3d": 36, "the rest": 1}, "shares_of_the_lowest_empty_state_percent": {"Co 3d": 89, "F 2p": 10, "Ba 5d": 1}}, "structure": {"cell": {"a": 4.99, "b": 5.618, "c": 14.033}, "sites": [["Ba", "4a", 0.2191, 0.1483, 0.1605], ["Co", "4a", 0.1854, 0.1373, 0.4156], ["F", "4a", 0.011, 0.8705, 0.0047], ["F", "4a", 0.0348, 0.8942, 0.4847], ["F", "4a", 0.1108, 0.6406, 0.1741], ["F", "4a", 0.1574, 0.0886, 0.8289], ["F", "4a", 0.1816, 0.6118, 0.8437]], "relaxed_in": "r²SCAN+U (U = 2.3 eV on Co)", "starting_structure": "a guess, made by putting other elements into another crystal's structure, and relaxing or resizing it with learned potentials"}, "ground_state": {"method": "r²SCAN+U", "program": "our DFT code", "energy_above_hull_meV_per_atom": 0, "magnetic_order": "antiferromagnetic"}, "notes_on_the_results": {"notes": ["The highest energy at which Ba 5p holds most of the states is −8.75 eV, and the next band begins 2.25 eV above that.", "The remaining notes are on the crystal's structure and ground state.", "Learned potentials relaxed some other structures of this formula and put them higher, and DFT didn't calculate them, so one may still be lower.", "The electrons with a U may settle in several states, and this is the lowest that a search found in this cell."]}, "run_times": {"this_property": ["Our DFT code, r²SCAN+U single point with density of states, 2 runs (28 atoms, 75 k-points, 440-point k-mesh for the density of states, spin-polarised): 6.2 to 8.3 min each on 16 vCPUs (AMD EPYC).", "Of these, the runs added for the analysis of the shells (methods run: r²SCAN+U) used 99 vCPU-minutes.", "Of these, the runs added for the analysis of the band edges (methods run: r²SCAN+U) used 2.2 vCPU-hours.", "A calculation may also rest on runs that weren't added for it."]}}